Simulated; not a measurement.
{"film": "amorphous In–Ga–Zn oxide (In:Ga:Zn = 3:1:1)", "defect": "one or two trapped holes", "series": "Trapped holes in amorphous In–Ga–Zn oxide (In:Ga:Zn = 3:1:1), from site to site", "method": "Plane-wave PAW DFT in our DFT code, at the one k-point (¼, ¼, ¼) and at the film's own fixed lattice. r²SCAN found the structures, with the middle of a smooth cutoff at 330 eV in the searches and then at 540 eV. HSE06, DD-PBE0 and HISS are single points at those structures, at 510 eV. DD-PBE0 has 1/ε∞ = 0.26 of exact exchange, by the film's calculated ε∞, and HISS is a double range-separated hybrid. An even number of electrons was relaxed without spin, and then tested for a lower magnetic state in r²SCAN, but not in the hybrids. \"HSE06, relaxed\" is no single point, but has each structure converged again in HSE06. At each charge DFT relaxed starting structures about the site. Where a first round of those gave a form of the wanted sort, with an even number of electrons, a learned potential proposed more. The lowest form of that sort was taken, which needn't be the lowest in the cell. Where hops were searched, it then settled, step by step, into any lower minimum that it reaches with its charge kept, either over less than 0.2 eV or, if that minimum is no hop away, by a way no higher than its lowest hop. The film wasn't annealed about it. No atom comes or goes, and charge 0 is the perfect film. At +2 two O are bonded, as a peroxide. The first starts lay within about 3.5 Å of the chosen O, and were followed wherever they relaxed to. At +1 one hole is trapped, within 4.2 Å of the chosen O, and may lie on other atoms. A single hole counts as trapped if two atoms have at least 0.45 of its spin in r²SCAN, by Hirshfeld's moments. r²SCAN tends to spread a hole, and to distort the film too little about it. It may find none where a hybrid would, and the hybrids' single points may bind one too weakly. That, or a missed form, would make the correlation energy U too low. So a hole was also relaxed in HSE06 directly, with the metals pushed back from one O near the defect, and the spin set there. It began from r²SCAN's lowest minimum, or from the form with no hole, and r²SCAN's starts may include its result. In \"HSE06, relaxed\", levels and comparisons between sites take the lower of the two forms, unless that hole went over 4.2 Å away. Where it's over 0.1 eV the lower, those comparisons leave out the other methods' values that involve this charge, as a film's means always do. They leave out those values in every method where HSE06's hole didn't stay at the defect, and r²SCAN's lies over 0.2 eV above one that spread or went elsewhere. A formation energy has the Fermi level at the same method's conduction edge and has Kumagai and Oba's correction for a charge's images. A level (q/q′) is the Fermi level at which those charges' lowest forms tie. Unless they say otherwise, levels are counted from the same method's conduction edge in the perfect cell, with its atoms at rest, so a positive one is in the band. The valence edge is that cell's highest filled level, and a level under it means that the holes would rather be in the band. Two charges' forms may lie at different places, and what is calculated from both then includes the energy of that move. The edges are from a 2×2×2 mesh through Γ. Electrons that spread over more than a quarter of the atoms are the band's, and give no value. Atoms' charges and spins, lengths and harmonic wavenumbers are r²SCAN's, the last with all but the defect's own atoms held. A free energy adds the ideal gases, those atoms' modes and an O₂'s spin states, less the chosen O's three modes for each O of the film that those atoms include or replace, and no other change in the film's vibrations or edges. To see whether the glass itself had relaxed, each of r²SCAN's forms was undone and relaxed, which can miss a gain. A form one hop away wasn't, and may include one. It's the end of a hop that was recorded, and others may end lower. In, Ga and Zn count as bonded to O, F or N within 2.65, 2.35 and 2.5 Å, and to Cl within 0.35 more. Two anions are bonded within 2.1 Å, or 2.3 with Cl. A metal's count of O leaves out an added O₂. Its bond to O is broken or made if it passes that length by 0.15 Å on both sides. Coordinates are in Å from the middle of the defect's anions, or from the O that has most of a lone hole, as are a form's distances to the chosen site and to other forms. The film's change leaves out any atom that is added or taken out, with its bonds.", "film's_making": "The film is modelled by 8 cubic, periodic and stoichiometric cells of 168 atoms, with no surface and no hydrogen of their own. A learned potential cooled each from a melt, at 10 K/ps from 1,900 to 700 K, at no pressure. r²SCAN relaxed the cells to zero pressure, though a cube keeps a shear stress of about 1 GPa, and aged them: it put a vacancy (neutral, and +2) or a proton at each O, or a hydride beside each metal atom, relaxed, undid that and relaxed again, and kept any form that was over 0.04 eV lower with no O–O or metal–metal bond. A wider search can still find lower ones. A sputtered or ALD film isn't made so, and its structure may differ.", "known_errors": "At 30 sites of ten such defects in three compositions, r²SCAN's search was repeated with up to twice the starts and other random shakes. Of their 55 forms, 51 kept their energy within 0.05 eV. The other four differed by 0.3 to 0.5 eV (20 to 35% of r²SCAN's mean gap), two each way, so a search can miss a lower form. In cells four times as large, relaxed again in r²SCAN at the lower cutoff and with no new search, 55 formation energies moved by 0.13 eV, and 39 levels by 0.12 (root mean squares; both about 9% of that gap). Those of charged added O, of two holes and of two trapped electrons moved by up to 0.5. One lone hole spread further there. At the same structures, 16 r²SCAN levels differed in VASP by 0.04 eV, and 47 formation energies by 0.08 (root mean squares; 3 and 6% of that gap). From each method's conduction edge, 27 two-electron levels of added O, and of N, F or Cl in an O's place, lay on average 0.60 eV higher in r²SCAN than in the RPA with G₀W₀'s edge, and 0.42 higher in HSE06 (20 and 14% of G₀W₀'s gap). DD-PBE0's and HISS's differed from the RPA's by 2 and 4% of it (root mean squares).", "lab_check": "No energy or level of this defect in an amorphous film was compared with a measurement, so those and their trends with composition are unchecked. We found no sound measured energy of a peroxide of In, Ga or Zn. In crystals, the enthalpies of making Li₂O₂, SrO₂ and BaO₂ from their metals' oxides and O₂ were compared with measured ones, at 298 K and with r²SCAN's harmonic modes. HSE06's were too high by 0.29 eV for each added O (a root mean square; 49% of their size), which misses our bar of 0.2 eV, DD-PBE0's by 49%, HISS's by 41% and r²SCAN's by 27%. HSE06's changes between metals were off by 17% of the measured changes, within our bar of 50%. In crystalline β-Ga₂O₃ a spin resonance is put down to a hole that traps itself on one O, though that is disputed. r²SCAN's search found none there, which is a miss. HSE06's direct relaxation was added after that, and so doesn't count, but traps one, with its level 0.14 eV (3% of the gap) over the valence edge. HSE06's gap of amorphous InGaZnO₄ is 21% under measured ones, and DD-PBE0's and HISS's are 8 to 9% over.", "cell": {"atoms": "In42 Ga14 Zn14 O98", "side_Å": 12.91, "film's_density_g/cm³": 6.27}, "site": "cell 2, site 73, an O that was chosen for having the largest share of its cell's highest filled level in r²SCAN", "that_O_in_the_perfect_film": {"its_metals_(and_how_many_O_each_has)": "Zn at 1.98 Å (5 O), Ga at 2.01 Å (5 O), In at 2.14 Å (6 O), In at 2.27 Å (6 O)", "Bader_charge_e": -1.31, "electron's_potential_energy_over_the_mean_at_O_eV": 0.44, "atoms_within_3.5_Å_of_it_xyz": "O 0.00 0.00 0.00; Zn 1.77 0.12 -0.87; Ga 0.86 -0.20 1.81; In -1.78 0.86 0.82; In -0.39 -2.21 -0.38; O -2.27 -1.14 -0.31; O 2.13 1.04 1.02; O 0.62 -2.04 1.50; O 1.26 -1.61 -1.83; O -0.65 0.59 2.65; In -0.27 2.59 -1.24; O -0.56 2.78 0.97; O -2.22 1.70 -1.20; O 1.70 1.99 -1.60; In -2.60 -0.14 -2.28"}, "cell's_gap_eV": {"r²SCAN": 1.07, "HSE06": 2.12, "DD-PBE0": 2.9, "HISS": 3.01, "HSE06, relaxed": 2.19}, "calculated_static_permittivity_in_the_correction": 13.9, "charges": [{"charge": "+2", "starting_structures": "42, of which 3 shared their charge with a band, or had no bond to hold it", "it_is": "a peroxide ion", "bonds": ["O–O at 1.503 Å"], "its_anions": [{"atom": "O", "its_metals_(and_how_many_O_each_has)": "In at 2.21 Å (5 O), Zn at 2.27 Å (5 O)", "Bader_charge_e": -0.72}, {"atom": "O", "its_metals_(and_how_many_O_each_has)": "In at 2.23 Å (6 O), In at 2.28 Å (6 O)", "Bader_charge_e": -0.72}], "from_the_chosen_site_Å": 1.15, "film's_change": {"furthest_move": "O by 0.82 Å", "move_over_0.5_Å": "3 O and 3 In", "bonds_broken": "4 In–O", "bonds_made": "2 In–O"}, "atoms_within_3.5_Å_xyz": "O 0.50 0.50 0.24; O -0.50 -0.50 -0.24; In -0.90 1.85 1.29; In 0.87 -2.31 -0.08; In -1.44 0.45 -2.03; Zn 2.65 0.52 -0.52; O -1.23 2.32 -0.86; Ga 1.74 0.17 2.29; O 2.18 -1.19 -1.48; O 1.68 -1.58 1.77; O 0.29 1.14 2.95; In -3.18 -0.71 0.81; O -2.78 1.11 1.58; O 2.86 1.34 1.31; In 0.74 3.21 -0.97", "its_own_atoms'_wavenumbers_cm⁻¹": [829, 437, 398, 298, 259, 183], "formation_energy_eV": {"r²SCAN": 2.17, "HSE06": 2.53, "DD-PBE0": 3.23, "HISS": 3.56, "HSE06, relaxed": 2.52}, "of_which_the_images'_correction_in_r²SCAN_eV": 0.4}, {"charge": "+1", "starting_structures": "11", "atoms_with_at_least_0.1_of_the_hole's_spin": [{"atom": "O", "its_metals_(and_how_many_O_each_has)": "Zn at 1.96 Å (5 O), Ga at 2.11 Å (5 O), In at 2.21 Å (6 O), In at 2.37 Å (6 O)", "Bader_charge_e": -1.1, "spin": 0.37}, {"atom": "O", "its_metals_(and_how_many_O_each_has)": "Ga at 1.94 Å (5 O), Zn at 2.03 Å (5 O), In at 2.13 Å (6 O), Zn at 2.17 Å (5 O)", "Bader_charge_e": -1.23, "spin": 0.16, "from_the_first_Å": 2.48}, {"atom": "O", "its_metals_(and_how_many_O_each_has)": "In at 2.16 Å (5 O), In at 2.18 Å (6 O), In at 2.25 Å (6 O), In at 2.36 Å (6 O)", "Bader_charge_e": -1.22, "spin": 0.14, "from_the_first_Å": 2.42}], "from_the_chosen_site_Å": 0.04, "film's_change": {"furthest_move": "O by 0.13 Å"}, "atoms_within_3.5_Å_xyz": "O 0.00 0.00 0.00; Zn 1.79 0.08 -0.78; Ga 0.82 -0.27 1.93; In -1.79 0.95 0.87; In -0.35 -2.32 -0.35; O -2.15 -1.09 -0.25; O 2.05 0.94 1.03; O 0.60 -2.06 1.54; O 1.29 -1.61 -1.75; O -0.66 0.59 2.68; In -0.26 2.64 -1.21; O -0.54 2.79 1.01; O -2.19 1.72 -1.16; O 1.70 1.97 -1.53; In -2.54 -0.13 -2.25", "formation_energy_eV": {"r²SCAN": 1.13, "HSE06": 1.71, "DD-PBE0": 2.08, "HISS": 2.33, "HSE06, relaxed": 1.62}, "of_which_the_images'_correction_in_r²SCAN_eV": 0.1, "the_hole_as_it_relaxed_in_HSE06_directly,_with_that_method's_lengths_and_spins": {"atoms_with_at_least_0.1_of_the_hole's_spin": [{"atom": "O", "its_metals_(and_how_many_O_each_has)": "Zn at 2.06 Å (5 O), Ga at 2.18 Å (5 O), In at 2.18 Å (6 O), In at 2.50 Å (6 O)", "spin": 0.62}, {"atom": "O", "its_metals_(and_how_many_O_each_has)": "In at 2.17 Å (6 O), In at 2.21 Å (5 O), In at 2.25 Å (6 O), In at 2.41 Å (6 O)", "spin": 0.19, "from_the_first_Å": 2.33}, {"atom": "O", "its_metals_(and_how_many_O_each_has)": "Ga at 1.92 Å (5 O), Zn at 2.06 Å (5 O), In at 2.14 Å (6 O), Zn at 2.18 Å (5 O)", "spin": 0.11, "from_the_first_Å": 2.43}], "from_the_chosen_site_Å": 0.13, "from_the_other_charges'_forms_Å": {"+2": 1.1}, "film's_change": {"furthest_move": "O by 0.22 Å"}, "formation_energy_eV": {"HSE06, relaxed": 1.62}}}], "between_the_charges'_forms_in_r²SCAN_Å": {"+2 and +1": 1.1}, "levels_from_the_conduction_edge_eV": {"(+2/0)": {"r²SCAN": -1.09, "HSE06": -1.27, "DD-PBE0": -1.62, "HISS": -1.78, "HSE06, relaxed": -1.26}, "(+2/+1)": {"r²SCAN": -1.04, "HSE06": -0.83, "DD-PBE0": -1.15, "HISS": -1.23, "HSE06, relaxed": -0.9}, "(+1/0)": {"r²SCAN": -1.13, "HSE06": -1.71, "DD-PBE0": -2.08, "HISS": -2.33, "HSE06, relaxed": -1.62}}, "those_levels_over_the_valence_edge_eV": {"(+2/0)": {"r²SCAN": -0.02, "HSE06": 0.85, "DD-PBE0": 1.29, "HISS": 1.23, "HSE06, relaxed": 0.94}, "(+2/+1)": {"r²SCAN": 0.02, "HSE06": 1.29, "DD-PBE0": 1.75, "HISS": 1.78, "HSE06, relaxed": 1.29}, "(+1/0)": {"r²SCAN": -0.06, "HSE06": 0.41, "DD-PBE0": 0.82, "HISS": 0.68, "HSE06, relaxed": 0.58}}, "correlation_energy_U,_the_second_electron's_level_less_the_first's_eV": {"r²SCAN": -0.08, "HSE06": -0.88, "DD-PBE0": -0.93, "HISS": -1.1, "HSE06, relaxed": -0.72}, "notes": ["In r²SCAN the level (+2/0) is under the valence edge, so that charge's holes would rather be in the band.", "In r²SCAN the level (+1/0) is under the valence edge, so that charge's holes would rather be in the band."], "note_on_the_runs": "A run of rough relaxations has up to four, with the time of all and the steps of the longest.", "run_times": ["rough r²SCAN relaxations of a search, in our DFT code, 31 runs (168 atoms): 108 to 2,412 s each on 4 vCPUs (AMD EPYC, Intel Xeon).", "relaxations with a learned potential, and not DFT (168 atoms): 3 s on one shared H100.", "r²SCAN relaxation and single point, in our DFT code, 2 runs (168 atoms): 225 to 760 s each on 8 vCPUs (AMD EPYC, Intel Xeon).", "single points in HSE06, DD-PBE0, HISS, with the search for lower states, in our DFT code, 2 runs (168 atoms): 41 to 120 s each on one H100.", "HSE06 relaxation and single point, in our DFT code, 3 runs (168 atoms): 31 to 63 s each on one H100.", "r²SCAN force constants by finite differences, in our DFT code, 2 runs (168 atoms): 224 to 671 s each on 8 vCPUs (AMD EPYC).", "r²SCAN relaxation and single point, in our DFT code (168 atoms): 20 s on one H200.", "single points in HSE06, DD-PBE0, HISS, with the search for lower states, in our DFT code (168 atoms): 60 s on one H200.", "HSE06 relaxation and single point, in our DFT code (168 atoms): 28 s on one H200.", "single points in r²SCAN, HSE06, DD-PBE0, HISS, with the search for lower states, in our DFT code (168 atoms): 138 s on one H200.", "single points in HSE06, with the search for lower states, in our DFT code (168 atoms): 41 s on one H200."]}